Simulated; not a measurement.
{"formula": "InRu2O6", "space_group": "P-3m1", "property": "surface energy and work function", "of": {"face": "(0 0 0 1)", "termination": "In, with 3 O at 1.08 Å beneath it as cut"}, "method": {"name": "r²SCAN on a slab", "program": "dft", "known_error": "In our r²SCAN tests on four faces of Fe and Ni, work functions were 0.25 to 1.0 eV too low, and Fe's mean surface energy matched measurement; other magnets' are untested."}, "notes": ["The slab was started in the crystal's magnetic order, and no other was tried at the face.", "The surface stress is rough: in our test on one face of a metal, it went from 0.8 to 1.9 N/m with the mesh and the thickness.", "The moments are sizes, for each element's outermost atoms, however deep those lie. Each is within a sphere whose radius is about 0.4 of its atom's shortest bond, so a change in that bond at the face changes the value by that alone.", "The cut parts a slightly buckled plane of atoms, and a face that ends in the whole plane can have very different values.", "The cut breaks 9.0 In–O (2.16 Å) bonds per nm², for the two new faces together.", "The slab is bare and stoichiometric. A learned potential (PET-OMat) chose its cut and starting positions, from which r²SCAN relaxed it. A reconstruction may have been missed, and no other thickness was tried.", "The remaining notes are on the crystal's structure and ground state.", "Without a U, r²SCAN can turn an insulating oxide or halide with moments into a metal.", "r²SCAN can give a metal moments that are too large, or that the real one lacks, and can choose the wrong order."], "caution": "The crystal's structure or ground state is in some doubt; see the notes after the results.", "values": {"surface_energy_J_per_m2": 0.8, "work_function_eV": 5.6, "tensile_surface_stress_averaged_over_directions_N_per_m": 0.0, "outer_atoms_move_out_from_slab_middle_A": {"In": -0.08}, "moment_within_spheres_of_topmost_atoms_μB": {"Ru": 0.67}, "their_moment_within_spheres_in_the_crystal_μB": {"Ru": 0.64}}, "structure": {"cell": {"a": 8.752, "c": 4.908}, "sites": [["In", "1a", 0, 0, 0], ["In", "2d", "1/3", "2/3", 0.4813], ["Ru", "6g", 0.3581, 0, 0], ["O", "6i", 0.127, 0.873, 0.8086], ["O", "6i", 0.2228, 0.7772, 0.2052], ["O", "6i", 0.4492, 0.5508, 0.7385]], "relaxed_in": "r²SCAN", "starting_structure": "a calculated one from the Alexandria database", "slab": {"atoms": 108, "thickness_A": 19.6, "surface_cell": {"a": 8.75, "b": 8.75, "gamma": 120.0}}}, "ground_state": {"method": "r²SCAN", "program": "dft", "energy_above_hull_meV_per_atom": 78, "magnetic_order": "antiferromagnetic"}, "notes_on_the_results": {"notes": ["Another cut of this face gives 0.87 J/m².", "The remaining notes are on the crystal's structure and ground state.", "The ground state leaves out spin–orbit coupling, which is strong on Ru, and can change or remove the moments, and with them the order and any gap."]}, "run_times": {"this_property": ["The learned potential PET-OMat, first guess at the structure, which DFT may not use (54 atoms): 9 s on 4 vCPUs (Intel Xeon).", "The learned potential PET-OMat, screening and relaxations of candidate slabs, 6 runs: from 11 s (at most 96 atoms) to 6.7 min (at most 155 atoms, 4 faces) on 16 vCPUs (AMD EPYC), summing to 15 min.", "r²SCAN relaxation in a fixed cell, 4 runs (108 atoms, spin-polarised, cell with vacuum): from 1.9 min (25 k-points, 6 steps) to 10 min (20 k-points, 11 steps) on 16 vCPUs (AMD EPYC), summing to 21 min.", "r²SCAN single point, 7 runs (spin-polarised): from 49 s (54 atoms, 7×7×7 k-mesh) to 8.7 min (108 atoms, 42 k-points, cell with vacuum) on 16 vCPUs (AMD EPYC), summing to 30 min.", "Together these used 18 vCPU-hours.", "These runs were for 4 cuts of its faces together."]}}